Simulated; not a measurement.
{"formula": "Y3NiSn3Ge2", "space_group": "P-62m", "property": "plasma frequency and Fermi velocity", "method": {"name": "r²SCAN", "program": "The DFT code and BoltzTraP2 26.3.1", "known_error": "In our tests on 28 metals, its plasma frequencies missed the measured ones by 13% in the median and were mostly too high, most of all in the magnets Fe and FeSn, at 1.7 and 2.6 times the measured."}, "notes": ["BoltzTraP2 interpolated the bands from 612 irreducible k-points. The sums over the Fermi surface are at 300 K, without spin–orbit coupling. The plasma frequency is Drude's, unscreened. All electrons are taken to have one mean free path λ, which isn't calculated. Correlations that make electrons heavier are left out."], "structure": {"cell": {"a": 7.473, "c": 4.126}, "sites": [["Y", "3f", 0.3972, 0, 0], ["Ni", "1a", 0, 0, 0], ["Sn", "3g", 0.7607, 0, 0.5], ["Ge", "2d", "1/3", "2/3", 0.5]], "relaxed_in": "r²SCAN", "starting_structure": "a calculated one from the Alexandria database"}, "values": {"plasma_frequency_eV": 3.67, "rms_fermi_velocity_1e5_m_per_s": 4.45, "resistivity_times_mean_free_path_1e-16_ohm_m2": 17.8, "lowest_plasma_frequency_eV": 2.68, "highest_plasma_frequency_eV": 4.08, "resistivity_times_mean_free_path_along_best_axis_1e-16_ohm_m2": 14.8, "resistivity_times_mean_free_path_along_worst_axis_1e-16_ohm_m2": 29.6}, "ground_state": {"method": "r²SCAN", "program": "dft", "energy_above_hull_meV_per_atom": 108, "magnetic_order": "none"}, "notes_on_the_results": {"notes": ["The plasma frequency is 4.08 eV in the ab plane and 2.68 along c, with a root mean square of 3.67. On their own k-mesh, these sums have 0.58 states per eV and atom at the Fermi level.", "The resistivity times λ is 14.8 × 10⁻¹⁶ Ω m² in the ab plane and 29.6 along c, with a harmonic mean of 17.8."]}, "run_times": {"this_property": ["r²SCAN single point with band energies (9 atoms, 270 k-points, bands at 48 k-points): 24 s on 4 vCPUs (Intel Xeon).", "r²SCAN single point with band energies, 6 runs (9 atoms, 270 k-points): from 10 s (bands at 108 k-points) to 30 s (bands at 612 k-points) on 16 vCPUs, summing to 1.9 min.", "BoltzTraP2, band interpolation and Boltzmann transport, 4 runs (9 atoms, 5 bands): from 5 s (48 irreducible k-points) to 10 s (612 irreducible k-points) on 4 vCPUs (AMD EPYC), summing to 27 s.", "Together these used 34 vCPU-minutes."]}}